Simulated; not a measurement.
{"material": "amorphous Al₆₆Hf₂₄Y₁₀ oxide", "family": "amorphous high-κ oxides", "design": {"base": "Al", "second": "Hf", "second_percent": 24, "third": "Y", "third_percent": 10, "fourth": null, "fourth_percent": 0, "nitrogen": 0}, "nominal_atomic_percent": {"Al": 25.19, "Hf": 9.16, "O": 61.83, "Y": 3.82}, "method": "One cell of this glass, which learned potentials quenched from the melt and DFT then relaxed. One cell's values scatter about the glass's. Springs kept the hot anions from pairing. So fast a quench leaves more disorder than a real glass has, and the composition may really crystallise or unmix. VASP then calculated the cells in r²SCAN+rVV10 at one k-point, without spin. A cell counts as relaxed if no force is over 0.15 eV/Å. A learned potential proposes how the ions follow a strain or a field, and directions in which it slides are pinned. That can leave one cell's modulus a fifth too high. The moduli are Voigt's averages, an upper bound. Neighbours are counted within 1.32 times the cation's usual distance to its three nearest anions, and their means are over the cations. The mean bond length averages each kind of bond's median. The formation energy is from the elements' crystals and molecules, whose runs had their own cutoff and k-meshes, with no correction. The electrons' responses are plain r²SCAN's. The spectrum is of independent electrons on a finer mesh, with the empty bands raised by HSE06's shift. Tauc's line is fitted where α is 30,000 to 200,000 per cm, and no gap is given where it ends well below the cells' lowest transitions. The index is at 633 nm, from ε∞ in a finite field, with that spectrum's dispersion.", "check_against_measurements": {"summary": "Against measurements on dense films and bulk glasses of oxides and oxynitrides, this method's mean error, and its root-mean-square error in a change, were: density 1% low and 5% (45 cases); Young's modulus 18% low and 21% (29 cases); index 1% high and 3% (34 cases); dielectric constant κ 3% low and 37% (76 cases); Tauc gap 13% low and 23% (31 cases, and 1 with no value). Over amorphous materials of all sorts, they were 1% high and 2% for 50 bond lengths, and 1% high and 13% for 53 coordination numbers. No formation energy or thermal conductivity was compared.", "properties": {"density": {"bar": "met", "least_change_taken_as_resolved": "12%"}, "Young's modulus": {"bar": "missed, with an error in a change of 21% (23% among films), against a bar of 11% and 64% for predicting no change", "least_change_taken_as_resolved": "26%"}, "refractive index": {"bar": "missed, with an error in a change of 4.1% among films, against a bar of 3.5% and 19% for predicting no change", "least_change_taken_as_resolved": "7%"}, "dielectric constant κ": {"bar": "missed, with an error in a change of 37% (45% among films), against a bar of 15% and 90% for predicting no change", "least_change_taken_as_resolved": "57%"}, "Tauc gap": {"bar": "missed, with an error in a change of 23%, against a bar of 9% and 39% for predicting no change", "least_change_taken_as_resolved": "26%"}, "mean bond length": {"bar": "missed, with an error in a change of 2.7% among films, against a bar of 2% and 22% for predicting no change", "least_change_taken_as_resolved": "4%"}, "mean coordination number": {"bar": "missed, with an error in a change of 13% (15% among films), against a bar of 10% and 69% for predicting no change", "least_change_taken_as_resolved": "17%"}}}, "atoms_in_the_cell": {"Al": 26, "Hf": 9, "O": 63, "Y": 4}, "density_g_per_cm3": 5.193, "youngs_modulus_gpa": 131.847, "mean_coordination": 5.231, "mean_bond_length_angstrom": 1.964, "formation_energy_ev_per_atom": -3.406, "static_dielectric_constant": 11.268, "refractive_index": 1.826, "tauc_gap_ev": 5.73, "bulk_modulus_gpa": 97.6, "shear_modulus_gpa": 51.711, "electronic_dielectric_constant": 3.266, "hse06_gap_between_levels_at_gamma_ev": 5.236, "failures": [], "structure_from_the_learned_potential": {"cubic_cell_side_angstrom": 10.564, "positions_angstrom": {"Al": [[6.316, 4.775, 2.25], [9.182, 3.289, 8.053], [6.883, 1.615, 2.595], [4.742, 9.833, 2.785], [4.23, 6.076, 7.141], [5.017, 5.355, 10.062], [1.318, 7.331, 7.78], [8.991, 10.114, 6.939], [0.327, 2.05, 5.723], [7.701, 3.835, 0.318], [3.238, 1.828, 6.325], [1.382, 8.506, 0.322], [8.886, 1.505, 4.322], [10.127, 8.55, 4.506], [1.471, 10.191, 2.466], [6.666, 10.057, 0.299], [9.36, 9.832, 2.13], [2.012, 6.461, 2.422], [1.428, 4.489, 7.223], [6.423, 3.959, 8.109], [6.917, 1.208, 7.925], [3.266, 4.572, 4.369], [0.62, 6.058, 4.987], [5.307, 1.707, 10.332], [2.466, 5.77, 9.846], [4.61, 8.425, 10.308]], "Hf": [[8.429, 8.148, 9.698], [10.223, 5.51, 10.294], [3.451, 1.926, 2.831], [5.948, 8.887, 6.971], [3.025, 10.206, 8.463], [2.395, 2.674, 9.611], [5.492, 6.679, 4.478], [5.951, 3.474, 5.175], [9.018, 6.418, 2.676]], "O": [[2.843, 9.228, 10.242], [10.195, 2.669, 4.184], [6.798, 7.763, 5.516], [4.644, 8.836, 8.562], [0.352, 6.153, 6.871], [6.413, 5.196, 0.523], [8.455, 9.864, 0.548], [7.972, 4.365, 7.473], [5.143, 4.283, 3.407], [6.552, 8.28, 10.392], [7.212, 3.284, 1.95], [4.009, 6.755, 10.426], [0.031, 3.265, 7.01], [1.147, 4.597, 9.072], [3.978, 2.666, 4.943], [0.379, 9.924, 0.95], [2.679, 3.106, 7.509], [8.471, 0.693, 2.814], [6.256, 0.358, 9.289], [4.877, 8.546, 3.901], [1.929, 8.88, 7.309], [4.374, 7.583, 6.233], [7.205, 10.481, 6.76], [5.338, 0.896, 3.172], [9.114, 6.409, 8.918], [9.415, 8.692, 6.067], [9.43, 6.417, 4.686], [3.596, 4.338, 9.977], [1.103, 7.273, 9.583], [6.846, 5.19, 5.351], [1.827, 8.164, 1.98], [1.175, 7.773, 4.781], [7.301, 7.954, 7.982], [6.001, 2.565, 7.097], [9.527, 0.878, 5.85], [3.078, 10.28, 3.246], [3.94, 1.386, 9.176], [6.393, 3.123, 9.68], [3.375, 6.221, 3.545], [9.538, 7.226, 0.762], [1.786, 1.167, 5.636], [1.775, 4.73, 5.426], [3.985, 0.143, 6.631], [0.548, 5.714, 3.151], [8.608, 1.638, 8.289], [2.549, 3.712, 2.993], [5.038, 9.578, 1.095], [9.087, 3.76, 9.764], [9.431, 9.617, 8.622], [6.982, 6.254, 2.918], [9.202, 4.74, 1.404], [8.977, 8.382, 3.071], [4.01, 2.2, 0.953], [6.573, 1.139, 0.934], [0.738, 2.559, 0.206], [5.445, 5.422, 8.302], [1.577, 5.598, 0.866], [7.293, 2.26, 4.364], [1.581, 1.402, 2.361], [4.413, 5.09, 5.717], [1.421, 0.87, 8.853], [0.118, 9.995, 3.562], [2.705, 6.119, 7.948]], "Y": [[8.372, 6.504, 6.609], [10.102, 0.804, 9.91], [2.895, 9.09, 5.23], [0.558, 3.413, 2.288]]}}, "structure_relaxed_by_dft": {"cubic_cell_side_angstrom": 10.549, "positions_angstrom": {"Al": [[6.304, 4.768, 2.238], [9.173, 3.287, 8.03], [6.893, 1.625, 2.586], [4.743, 9.838, 2.786], [4.218, 6.072, 7.122], [5.014, 5.368, 10.041], [1.3, 7.316, 7.761], [8.973, 10.081, 6.939], [0.362, 2.012, 5.739], [7.688, 3.83, 0.303], [3.283, 1.819, 6.342], [1.351, 8.486, 0.325], [8.898, 1.492, 4.326], [10.103, 8.516, 4.505], [1.474, 10.165, 2.459], [6.647, 10.046, 0.297], [9.354, 9.815, 2.125], [2.013, 6.454, 2.424], [1.445, 4.472, 7.218], [6.403, 3.957, 8.085], [6.899, 1.206, 7.899], [3.274, 4.555, 4.364], [0.614, 6.039, 4.992], [5.298, 1.705, 10.296], [2.462, 5.764, 9.832], [4.593, 8.417, 10.305]], "Hf": [[8.403, 8.14, 9.682], [10.214, 5.499, 10.279], [3.442, 1.927, 2.815], [5.899, 8.91, 6.95], [3.007, 10.187, 8.457], [2.401, 2.667, 9.623], [5.483, 6.685, 4.463], [5.947, 3.464, 5.15], [9.005, 6.414, 2.671]], "O": [[2.818, 9.224, 10.236], [10.212, 2.654, 4.211], [6.771, 7.767, 5.519], [4.619, 8.816, 8.561], [0.342, 6.118, 6.866], [6.411, 5.195, 0.513], [8.425, 9.836, 0.557], [7.956, 4.351, 7.445], [5.131, 4.224, 3.374], [6.521, 8.259, 10.388], [7.211, 3.285, 1.94], [3.988, 6.75, 10.417], [0.055, 3.237, 7.017], [1.155, 4.579, 9.067], [3.965, 2.667, 4.935], [0.364, 9.909, 0.95], [2.697, 3.1, 7.504], [8.489, 0.712, 2.792], [6.248, 0.35, 9.265], [4.882, 8.553, 3.896], [1.911, 8.872, 7.302], [4.345, 7.582, 6.221], [7.201, 10.474, 6.733], [5.337, 0.921, 3.164], [9.087, 6.401, 8.91], [9.402, 8.657, 6.075], [9.41, 6.418, 4.677], [3.604, 4.339, 9.956], [1.099, 7.255, 9.564], [6.839, 5.184, 5.322], [1.828, 8.163, 1.982], [1.174, 7.747, 4.781], [7.281, 7.994, 7.973], [5.973, 2.561, 7.074], [9.538, 0.851, 5.853], [3.082, 10.28, 3.24], [3.946, 1.381, 9.123], [6.376, 3.121, 9.657], [3.392, 6.205, 3.529], [9.562, 7.229, 0.77], [1.826, 1.118, 5.676], [1.786, 4.727, 5.42], [4.043, 0.117, 6.631], [0.547, 5.707, 3.153], [8.584, 1.643, 8.273], [2.547, 3.709, 2.984], [5.016, 9.585, 1.091], [9.073, 3.756, 9.743], [9.422, 9.608, 8.622], [6.957, 6.247, 2.909], [9.185, 4.745, 1.402], [8.941, 8.375, 3.072], [3.956, 2.176, 0.905], [6.556, 1.147, 0.928], [0.723, 2.571, 0.22], [5.439, 5.43, 8.281], [1.577, 5.596, 0.868], [7.306, 2.248, 4.357], [1.573, 1.394, 2.365], [4.423, 5.081, 5.703], [1.414, 0.877, 8.861], [0.126, 9.959, 3.563], [2.691, 6.102, 7.93]], "Y": [[8.338, 6.508, 6.608], [10.076, 0.83, 9.904], [2.87, 9.104, 5.23], [0.549, 3.411, 2.299]]}}, "run_times": ["melt and quench on the learned potential PET-MAD-S 1.6 (with VASP's single points, to correct its pressure), 6 runs (97 to 102 atoms): 5,085 to 11,370 s each on 4 vCPUs (AMD EPYC).", "r²SCAN+rVV10 relaxation in VASP, 6 runs (97 to 102 atoms): 248 to 479 s each on 16 vCPUs (AMD EPYC, Intel Xeon).", "r²SCAN response to a field in VASP, 4 runs (97 to 102 atoms): 673 to 2,495 s each on 16 vCPUs (AMD EPYC, Intel Xeon).", "r²SCAN+rVV10 force constants in VASP, 4 runs (97 to 102 atoms): 524 to 740 s each on 16 vCPUs (AMD EPYC, Intel Xeon).", "r²SCAN+rVV10 elastic constants in VASP, 6 runs (97 to 102 atoms): 664 to 1,415 s each on 16 vCPUs (AMD EPYC, Intel Xeon).", "HSE06 levels in VASP, 4 runs (97 to 102 atoms): 156 to 208 s each on 16 vCPUs (AMD EPYC, Intel Xeon).", "r²SCAN optical spectrum in VASP, 4 runs (97 to 102 atoms): 366 to 591 s each on 16 vCPUs (AMD EPYC, Intel Xeon)."]}